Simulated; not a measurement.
{"formula": "TiFeRuGe", "space_group": "F-43m", "property": "spin–orbit splittings at the band edges", "method": {"name": "r²SCAN with spin–orbit coupling", "program": "dft", "known_error": "In our tests on 11 semiconductors with no atom heavier than tellurium, r²SCAN's split-off energies were typically 5% under the measured ones (in Carrier and Wei, arXiv:cond-mat/0403409), while its gaps are usually too narrow, and its spin splittings have had only one test against measurement (Sakano et al., arXiv:1205.3005)."}, "notes": ["The bands, and so the gap, were made self-consistent with spin–orbit coupling, with no atom moved.", "Coordinates of k are in the reciprocal axes of the conventional cell.", "The remaining notes are on the crystal's structure and ground state.", "r²SCAN puts the magnetic metals Cr, Fe and Co too low in energy beside many of their compounds, so one that has been made can seem unstable, most of all where that element is among its competing phases.", "In an intermetallic compound, boride, carbide or silicide of a transition metal, the gap in r²SCAN can be too wide as well as too narrow."], "structure": {"cell": {"a": 5.907}, "sites": [["Ti", "4a", 0, 0, 0], ["Fe", "4c", 0.25, 0.25, 0.25], ["Ru", "4d", 0.75, 0.75, 0.75], ["Ge", "4b", 0.5, 0.5, 0.5]], "relaxed_in": "r²SCAN", "starting_structure": "a calculated one from the Open Quantum Materials Database"}, "values": {"r²SCAN_gap_without_the_coupling_eV": 0.4, "r²SCAN_gap_with_the_coupling_eV": 0.4, "valence_top_at": "Γ", "conduction_bottom_at": "near k = (0.78, 0, 0)", "valence_split_off_energy_eV": 0.011, "valence_spin_splitting_meV": 0, "conduction_spin_splitting_meV": 0}, "ground_state": {"method": "r²SCAN", "program": "dft", "energy_above_hull_meV_per_atom": 84, "magnetic_order": "none"}, "notes_on_the_results": {"notes": ["Without the coupling, the valence edge at Γ is a threefold level. With it, the edge there is fourfold, counting spins, and a twofold level lies 11 meV lower, which is the split-off energy.", "Without the coupling, the conduction edge isn't a threefold level that lies clear of the other bands, so it gets no split-off energy.", "Spins at the valence edge: the band's two branches lie within 1 meV of each other. At Γ the level is fourfold, or nearly, so no one linear coefficient describes it.", "Spins at the conduction edge: the band's two branches lie within 1 meV of each other. The edge is a valley away from the k-points at which time reversal makes them meet, so it has no linear coefficient."]}, "run_times": {"this_property": ["r²SCAN+SOC single point with band energies (4 atoms, 7×7×7 k-mesh, with a search for the band edges over many further k-points): 11 s on 4 vCPUs (AMD EPYC)."]}}